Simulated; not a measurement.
{"series": "Ni(tmeda)Cl2* → NiCl2* + tmeda* (tmeda is tetramethylethylenediamine, C6H16N2) on NiSi(111)", "what_changes": "the layer that covers the face", "about": "These values are gathered from the members' own records, and the series may have further members that aren't given here. A pair of members is compared in the methods that have both. The methods disagree on it if two put it in opposite orders, each by more than any stated margin, and it's otherwise too close to tell if one is within that margin. Signs are counted likewise. A percentage is null where the mean size is within the margin. Agreement between methods doesn't show that they're right.", "quantities": [{"quantity": "the top above the free molecule, in eV", "methods_and_checks": ["Plane-wave PAW DFT. rev-vdW-DF2 made the structures and vibrations, from starts that learned potentials proposed, and r²SCAN+rVV10, optB88-vdW and RPBE are single points on those structures. optB88-vdW is close kin to rev-vdW-DF2, so their agreement shows little. RPBE has no dispersion, so it binds large fragments too weakly, to the slab and to each other. A star marks what is adsorbed. Energies are electronic, with no zero-point energy unless they say so. PET-MAD ran with D3 dispersion. A covered cell keeps its whole layer, and no barrier to getting through that is counted. Against 15 barriers of small molecules on Ru, Rh, Ir and NiAl, derived from measurements (three are those of functionals that match molecular beams, one of them RPBE), the mean absolute error was 0.41 eV (46% of the mean size) in rev-vdW-DF2, 0.50 (55%) in r²SCAN+rVV10, 0.35 (39%) in optB88-vdW and 0.16 (18%) in RPBE. On average rev-vdW-DF2 put the 7 from the gas 0.56 eV (77%) too low, the 5 splittings on the surface 0.29 eV (31%) too low and the 3 recombinations 0.28 eV (22%) too high. In rev-vdW-DF2, 29 differences between them of over 0.2 eV (0.87 on average) were 58% off, and 86% had the right sign. So rev-vdW-DF2 missed our pass mark (0.2 eV and 25%, with differences under 50% off and 85% right in sign). RPBE met it. Trends between faces are barely tested. No measured case had a halogen, a precursor or a large ligand, or was on Mo or a silicide. That check is of clean faces. Among spectators only two values were checked, water's binding among O on Ru and CO's barrier to burning among O on Rh (with 0.44 of a layer, against the measured 0.5), and the mean absolute error was 0.18 eV (20% of the mean size) in rev-vdW-DF2, 0.33 (37%) in r²SCAN+rVV10, 0.18 (21%) in optB88-vdW and 0.27 (30%) in RPBE. These are too few for a pass."], "members": [{"member": "Si*, 4 in the cell, or 2.6 a nm²", "note": "Its own record lists doubts.", "rev-vdW-DF2": -1.26, "r²SCAN+rVV10": -0.51, "optB88-vdW": -1.4, "RPBE": 0.46}, {"member": "CH3*, 8 in the cell, or 5.2 a nm²", "note": "The reactants are still whole on both sides of this saddle, so it only changes how they're bound. Its own record lists doubts.", "rev-vdW-DF2": 0.31, "r²SCAN+rVV10": 0.56, "optB88-vdW": 0.1, "RPBE": 2.17}], "agreement": {"margin": 0.05, "all methods but RPBE": {"on_each_member's_sign": {"agree": 2, "disagree": 0}, "on_each_pair's_order": {"agree": 1, "disagree": 0}}, "all methods": {"on_each_member's_sign": {"agree": 1, "disagree": 1}, "on_each_pair's_order": {"agree": 1, "disagree": 0}}, "r²SCAN+rVV10 against rev-vdW-DF2": {"on_each_member's_sign": {"agree": 2, "disagree": 0}, "on_each_pair's_order": {"agree": 1, "disagree": 0}, "mean_difference": 0.5, "mean_absolute_difference_as_percent_of_the_mean_size": 63.7, "mean_absolute_difference_in_changes_between_members_as_percent_of_their_mean_size": 31.8}, "optB88-vdW against rev-vdW-DF2": {"on_each_member's_sign": {"agree": 2, "disagree": 0}, "on_each_pair's_order": {"agree": 1, "disagree": 0}, "mean_difference": -0.175, "mean_absolute_difference_as_percent_of_the_mean_size": 22.3, "mean_absolute_difference_in_changes_between_members_as_percent_of_their_mean_size": 4.5}, "RPBE against rev-vdW-DF2": {"on_each_member's_sign": {"agree": 1, "disagree": 1}, "on_each_pair's_order": {"agree": 1, "disagree": 0}, "mean_difference": 1.79, "mean_absolute_difference_as_percent_of_the_mean_size": 228.0, "mean_absolute_difference_in_changes_between_members_as_percent_of_their_mean_size": 8.9}}}]}